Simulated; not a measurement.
{"step": "Nb(cyclo[CCHCHCHCH])(CO)4* → Nb(CO)4* + cyclo[CCHCHCHCH]*", "face": "NbSi₂(10-12)", "about": "Part of a network of reactions for the thermal atomic layer deposition of NbSi2 on itself. The slab was cut from the crystal at rev-vdW-DF2's lattice (a = 4.810, c = 6.607 Å), and is 7.6 Å thick, with its lowest 52% of atoms held and Si outermost. In rev-vdW-DF2 it had the lowest surface energy, by only 1 to 3%, of 24 endings of 6 low-index faces that aren't polar, each in its smallest cell, at chemical potentials midway between those of the film's equilibria with its two neighbouring solids. In rev-vdW-DF2's tests of this slab with Cl, CO and an adatom, a finer k-mesh than the energies' moved an energy of adsorption by up to 0.006 eV (0.5%), a wider cell (where the site was the same) by 0.01 eV (1.0%), and more held layers by 0.03 eV (2.5%), where the percentages are of those energies' mean size.", "method": "Plane-wave PAW DFT in our DFT code. rev-vdW-DF2 made the structures and vibrations, from starts that learned potentials proposed, and r²SCAN+rVV10, optB88-vdW and RPBE are single points on those structures. optB88-vdW is close kin to rev-vdW-DF2, so their agreement shows little, and RPBE has no dispersion, so it binds large fragments too weakly. A star marks what is adsorbed. Each fragment is alone in its cell on a clean face, where a film that grows is crowded and rough. Energies are electronic, with no zero-point energy unless they say so. The slab is Nb36Si80, with its lowest 60 atoms held, in a cell of 2.05 nm² by 25 Å, with a dipole correction. Its k-mesh is 2×2 shifted for structures and 2×2 shifted for energies, which are extrapolated from a Gaussian smearing of 0.2 eV. Each energy had a search for lower electronic states. rev-vdW-DF2's also tested for a magnet, and the other methods have spin only where it found one. Wavenumbers are with the slab held still, so by the reduced mass the stretch of a bond to one of its atoms is too low, by up to about half where that atom is much the lighter. Reactants and products are each at their lowest found, and apart, from runs that aren't among those timed here. Atoms count as bonded within 1.22 times the sum of their covalent radii plus 0.1 Å, and hollows of different stacking aren't told apart.", "search": "The learned potential PET-MAD began 32 scans, and refined the lowest, which it also tried at 24 other places. Another learned potential climbed from 32 copies of the lowest tops. DFT tried 1 of the lowest paths, and a lower one may exist. Moves between sites and conformers are taken to be faster than the step. One calculator jumped between all these structures, which is the likely cause of any warning on its trajectory's energy.", "known_errors": ["Against 15 barriers of small molecules on Ru, Rh, Ir and NiAl, derived from measurements (three are those of functionals that match molecular beams, one of them RPBE), the mean absolute error was 0.41 eV (46% of the mean size) in rev-vdW-DF2, 0.50 (55%) in r²SCAN+rVV10, 0.35 (39%) in optB88-vdW and 0.16 (18%) in RPBE. On average rev-vdW-DF2 put the 7 from the gas 0.56 eV (77%) too low, the 5 splittings on the surface 0.29 eV (31%) too low and the 3 recombinations 0.28 eV (22%) too high. In rev-vdW-DF2, 29 differences between them of over 0.2 eV (0.87 on average) were 58% off, and 86% had the right sign. So rev-vdW-DF2 missed our pass mark (0.2 eV and 25%, with differences under 50% off and 85% right in sign). RPBE met it. Trends between faces are barely tested. No measured case had a halogen, a precursor or a large ligand, or was on Mo or a silicide.", "In all 26 whole reactions that were checked against tabulated enthalpies (of metal halides, carbonyls and RuO₄), all four methods put the way from the gaseous precursor to the film too far uphill, by a mean 1.6 to 1.9 eV a molecule (47% to 57% of the mean size). Their spread doesn't show this error, and how it's shared among the steps is unknown.", "A random 162 steps were searched again on PET-MAD alone, about three times as hard and from another seed. In rev-vdW-DF2 its top was over 0.1 eV lower (about 14% of a typical barrier) in 24, and that much higher in 11. Only 10 of the lower ones were converged saddles that lead to the products, and those were at most 0.5 eV lower.", "As a test of the program alone, VASP made r²SCAN+rVV10 single points on the same structures for 1099 steps of smaller fragments without spin. Its barriers differed from our DFT code's by a mean 0.004 eV (0.6% of their mean size), and by at most 0.03."], "outcome": "The top is a saddle that was converged on DFT's forces, with a negative curvature along its mode. DFT relaxations from its two sides gave the structures before and after it. Those could stop at 0.05 eV/Å, so either may be a shelf and no true minimum.", "top_above_the_reactants_eV": {"rev-vdW-DF2": 1.07, "r²SCAN+rVV10": 1.16, "optB88-vdW": 1.1, "RPBE": 0.48, "range": "0.68 eV, 71% of their mean size (0.09 eV without RPBE)"}, "reaction_energy_eV": {"rev-vdW-DF2": -0.82, "r²SCAN+rVV10": -0.92, "optB88-vdW": -0.72, "RPBE": -1.13, "range": "0.41 eV, 46% of their mean size (0.20 eV without RPBE)", "signs": "agree"}, "rates": {"about": "By transition-state theory, at kT/h over the highest in free energy of the top and the two sides, with no tunnelling, diffusion or count of equivalent paths. Where two fragments meet, a constant is per site, and is to be multiplied by both coverages. The adsorbate's atoms vibrate harmonically on a rigid slab, with imaginary modes and those under 50 cm⁻¹ raised to that, which understates the entropy of what is loosely bound.", "°C": [200, 300, 400], "forward": {"rev-vdW-DF2_zero_point_change_to_the_top_eV": -0.07, "rev-vdW-DF2_prefactor_over_the_top_at_300_°C_per_s": "9.5e+14", "log10_rate_constant_per_s": {"rev-vdW-DF2": [4.1, 6.2, 7.6], "r²SCAN+rVV10": [3.2, 5.4, 6.9], "optB88-vdW": [3.8, 5.9, 7.4], "RPBE": [10.4, 11.3, 12.0], "range": [7.2, 5.9, 5.1], "range_without_RPBE": [0.9, 0.8, 0.7]}}, "backward": {"rev-vdW-DF2_zero_point_change_to_the_top_eV": -0.06, "rev-vdW-DF2_prefactor_over_the_top_at_300_°C_per_s": "4.1e+13", "log10_rate_constant_per_s": {"rev-vdW-DF2": [-6.0, -2.5, -0.1], "r²SCAN+rVV10": [-8.0, -4.1, -1.4], "optB88-vdW": [-5.3, -1.9, 0.5], "RPBE": [-3.0, 0.0, 2.0], "range": [5.0, 4.1, 3.4], "range_without_RPBE": [2.7, 2.2, 1.9]}}}, "in_rev-vdW-DF2": {"apart": {"Nb(cyclo[CCHCHCHCH])(CO)4*": "Nb to 2 Nb and 1 Si; C to 1 Si; C to 1 Nb and 1 Si; O to 2 Nb; C to 1 Nb and 2 Si; O to 1 Si", "Nb(CO)4*": "Nb to 2 Nb and 5 Si; C to 2 Nb and 1 Si; O to 2 Nb", "cyclo[CCHCHCHCH]*": "C to 1 Nb and 1 Si; C to 1 Nb (×4)"}, "along_the_path": {"before": {"eV_against_the_top_on_the_structures_mesh": -0.24, "parting_Nb1–C2_Å": 2.33, "bonded": "Nb to 2 Nb and 2 Si; C to 1 Nb (×3); C to 1 Si"}, "top": {"eV_against_the_top_on_the_structures_mesh": 0.0, "parting_Nb1–C2_Å": 3.25, "bonded": "Nb to 2 Nb and 3 Si; C to 2 Nb and 1 Si; C to 1 Si; C to 1 Nb"}, "after": {"eV_against_the_top_on_the_structures_mesh": -0.17, "parting_Nb1–C2_Å": 3.86, "bonded": "Nb to 2 Nb and 3 Si; C to 2 Nb and 1 Si; C to 1 Si; C to 1 Nb"}}, "at_the_top": {"bonds_to_the_slab_Å": {"Nb1–Si(s)": [2.88, 2.96, 3.03], "Nb1–Nb(s)": [3.2, 3.25], "C2–Si(s)": [2.11], "C2–Nb(s)": [2.29, 2.62], "C3–Si(s)": [1.93], "C9–Nb(s)": [2.46]}, "own_bonds_Å": {"C2–C3": 1.54, "C3–C5": 1.46, "C5–C7": 1.37, "C2–C9": 1.46, "C7–C9": 1.46, "Nb1–C11": 2.11, "C11–O12": 1.16, "Nb1–C13": 2.07, "C13–O14": 1.16, "Nb1–C15": 2.09, "C15–O16": 1.16, "Nb1–C17": 2.1, "C17–O18": 1.16}, "bader_charge_e": -1.17, "bader_charges_e": {"Nb1": 1.42, "C2": -0.63, "C3": -0.54, "C5": -0.03, "C7": -0.04, "C9": -0.22, "C11": 0.78, "O12": -1.11, "C13": 0.76, "O14": -1.11, "C15": 0.82, "O16": -1.1, "C17": 0.76, "O18": -1.11}, "work_function_eV": {"clean": 4.98, "with_it": 5.04}, "d_band_centre_of_the_bonded_atoms_when_clean_eV": 0.61, "largest_move_of_a_slab_atom_Å": 0.25, "wavenumbers_cm-1": "32i 37 47 65 70 81 91 93 97 101 108 126 137 186 199 266 326 355 377 379 390 397 418 429 439 485 498 504 527 571 604 722 743 781 807 846 883 894 997 1022 1076 1092 1192 1234 1332 1480 1904 1912 1930 1975 2958 3037 3111 3130", "structure_Å": "Nb1 0.00 0.00 1.29; C2 2.30 -2.25 0.85; C3 3.47 -1.73 1.71; H4 3.48 -0.68 2.01; C5 3.78 -2.78 2.68; H6 4.54 -2.69 3.46; C7 2.93 -3.84 2.50; H8 2.91 -4.74 3.11; C9 2.00 -3.56 1.41; H10 0.95 -3.87 1.51; C11 -1.72 -0.86 2.15; O12 -2.63 -1.29 2.72; C13 -0.99 1.58 2.19; O14 -1.50 2.43 2.79; C15 0.61 -1.16 2.92; O16 0.90 -1.72 3.88; C17 1.42 1.15 2.32; O18 2.11 1.74 3.04; Nb(s) -1.36 -0.15 -1.60; Nb(s) 1.68 -1.34 -1.16; Si(s) -0.32 2.15 -0.59; Si(s) 2.31 1.13 -0.32; Si(s) -0.73 -2.38 -0.30; Nb(s) 3.04 -4.22 -0.72; Si(s) 4.15 -1.87 -0.09"}}, "notes": ["Whatever has over nine atoms other than H is in a wider cell than the rest. Each energy is taken against its own cell's clean slab."], "doubts": ["Some of these results are doubtful; see the notes after them."], "notes_on_the_results": {"doubts": ["Nb(cyclo[CCHCHCHCH])(CO)4* moves an atom of the slab by 0.98 Å, so it doesn't simply lie on the face as that was cut.", "Nb(CO)4* moves an atom of the slab by 1.3 Å, so it doesn't simply lie on the face as that was cut.", "cyclo[CCHCHCHCH]* moves an atom of the slab by 1.01 Å, so it doesn't simply lie on the face as that was cut."]}, "run_times": ["a search for a fragment's poses with the learned potential PET-MAD (134 atoms): 2,162 s on 16 vCPUs (Intel Xeon).", "a search for a step's saddles with the learned potential PET-MAD (134 atoms): 3,421 s on 16 vCPUs (Intel Xeon).", "rev-vdW-DF2 search for a saddle and its ends in our DFT code, with the learned potential PET-MAD choosing the steps (134 atoms): 1,303 s on 16 vCPUs (AMD EPYC).", "rev-vdW-DF2 relaxation of a slab in our DFT code (116 atoms): 73 s on 16 vCPUs (AMD EPYC).", "rev-vdW-DF2 single point on a slab in our DFT code, with a search for lower electronic states, 3 runs (116 to 134 atoms): 48 to 345 s each on 16 vCPUs (AMD EPYC).", "r²SCAN+rVV10 single point on a slab in our DFT code, with a search for lower electronic states, 2 runs (116 to 134 atoms): 142 to 156 s each on 16 vCPUs (AMD EPYC).", "optB88-vdW single point on a slab in our DFT code, with a search for lower electronic states, 2 runs (116 to 134 atoms): 54 to 60 s each on 16 vCPUs (AMD EPYC).", "RPBE single point on a slab in our DFT code, with a search for lower electronic states, 2 runs (116 to 134 atoms): 42 to 81 s each on 16 vCPUs (AMD EPYC, Intel Xeon).", "searches for saddles and their ends with a learned potential, and not DFT (134 atoms): 58 s on one shared H100.", "rev-vdW-DF2 force constants of an adsorbate by finite differences in our DFT code, 3 runs (134 atoms): 950 to 1,785 s each on 16 vCPUs (AMD EPYC, Intel Xeon)."]}